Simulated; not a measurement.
{"formula": "LaSnBi", "space_group": "Cmcm", "property": "orbital make-up of the electronic states", "method": {"name": "r²SCAN+rVV10, with Löwdin's projections of the states", "program": "our DFT code", "known_error": "In our tests on 61 crystals, our DFT code and VASP agreed within 0.05 eV on a centre and 1 point on a share nine times in ten, but another choice of orbitals often changes a share by 10 to 60% of itself, and typically moves a centre by 0.1 eV, or by 0.3 for an early metal's d and 0.7 for a metal's p."}, "notes": ["Our DFT code projects the states on free atoms' orbitals, made orthogonal by Löwdin's method, and our own script averages over energy, so counts and shares are approximate.", "A shell's centre is the mean energy of the middle 80% of its filled states, over all its element's atoms, and its marks are the means around their 10% and 90% points. Its count includes its share of the bonds, so a formally empty shell has one too.", "Energies are from the Fermi level, and states are counted down to −12 eV, or −17 for La 5d, Sn 5s, Sn 5p, Bi 6s and Bi 6p. A shell may have gaps between its marks, so its centre is a mean and needn't be a level. Weight in a distant band can pull a mark far out, and the centre too.", "Densities of states are of both spins, and are converged to about 5%, except beside narrow peaks and in dips. Those at the Fermi level are averaged over about 0.1 eV, so beside a steep edge they take in its tail.", "The rest of the states lies in shells that aren't named, such as most elements' outer s, or in no orbital, as between the atoms. Most metals' empty p shells aren't projected on, so their neighbours' counts and shares take in part of that weight.", "The d shell of La is wide enough to take in part of the neighbours' states, so its weight in the filled states and at the Fermi level can be too high.", "The f shell of La is empty in the free atom, so its count is mixed in from other states, and its weight in the filled states and at the Fermi level depends much on the projection.", "These states are calculated without spin–orbit coupling, which would split Bi 6p and Sn 5p."], "values": {"filled_shells": {"La 5d": {"electrons_per_atom": 2.2, "centre_eV": -2.05, "lower_mark_eV": null, "upper_mark_eV": -0.6}, "La 4f": {"electrons_per_atom": 0.1, "centre_eV": -1.34, "lower_mark_eV": -4.5, "upper_mark_eV": -0.2}, "Sn 5s": {"electrons_per_atom": 1.4, "centre_eV": -7.12, "lower_mark_eV": -8.9, "upper_mark_eV": -3.8}, "Sn 5p": {"electrons_per_atom": 2.7, "centre_eV": -2.04, "lower_mark_eV": -5.3, "upper_mark_eV": -0.8}, "Bi 6s": {"electrons_per_atom": 1.7, "centre_eV": -10.73, "lower_mark_eV": -12.2, "upper_mark_eV": -7.1}, "Bi 6p": {"electrons_per_atom": 3.2, "centre_eV": -2.4, "lower_mark_eV": -5.5, "upper_mark_eV": -0.8}}, "states_at_the_fermi_level_per_eV_per_atom": 0.34, "mean_states_per_eV_per_atom_in_ranges_from_the_fermi_level": {"−1.5 to 0 eV": 0.68, "−0.3 to 0 eV": 0.33, "0 to 0.3 eV": 0.37, "0 to 1.5 eV": 0.49}, "shares_at_the_fermi_level_percent": {"La 5d": 35, "Bi 6p": 31, "Sn 5p": 20, "La 4f": 7, "Bi 6s": 3, "Sn 5s": 1, "the rest": 3}, "states_at_the_fermi_level_per_eV_per_atom_of_its_element": {"La 5d": 0.36, "La 4f": 0.073, "Sn 5s": 0.007, "Sn 5p": 0.21, "Bi 6s": 0.035, "Bi 6p": 0.31}}, "structure": {"cell": {"a": 4.646, "b": 17.955, "c": 4.469}, "sites": [["La", "4c", 0, 0.1041, 0.25], ["Sn", "4c", 0, 0.4478, 0.25], ["Bi", "4c", 0, 0.749, 0.25]], "relaxed_in": "r²SCAN+rVV10", "starting_structure": "a calculated one from the Alexandria database"}, "ground_state": {"method": "r²SCAN+rVV10", "program": "our DFT code", "energy_above_hull_meV_per_atom": 5, "magnetic_order": "none"}, "notes_on_the_results": {"notes": ["Part of La 5d lies far down, among the s bands, which pull its lower mark down to −7.2 eV, so that isn't given as a value.", "Within 1.5 eV of the Fermi level the density of states, per eV and atom and averaged over about 0.1 eV, is highest (1.34) at −1.40 eV. It stays above half of that from −2.43 to −0.93 eV, which reaches beyond those 1.5 eV. Within 1.5 eV of the Fermi level it is lowest (0.28) at +0.50 eV."]}, "run_times": {"this_property": ["Our DFT code, r²SCAN+rVV10 single point with density of states (6 atoms, 8×8×8 k-mesh, 15×15×15 k-mesh for the density of states): 29 s on 16 vCPUs (AMD EPYC)."]}}